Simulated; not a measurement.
{"formula": "Hf2Ga", "space_group": "P6_3/mmc", "property": "optical response and colour of a metal", "method": {"name": "r²SCAN", "program": "dft", "known_error": "In our tests on 21 metals, its reflectance near 633 nm missed the measured one by 4 percentage points in the median, but by 19 to 28 in copper, TiN and AuAl₂, and in an earlier test by 38 in VN."}, "notes": ["The spectrum is that of independent particles, without local fields or spin–orbit coupling. The free electrons' damping isn't calculated, but taken as 0.1 eV. The transitions between bands are smeared by 0.1 eV, and their lifetimes, which would smooth peaks and dips, are left out.", "A reflectance is a flat surface's at normal incidence, and the colour is that of its mirror reflection in daylight. They and ε are means over polarisations. The film is free-standing and has that mean ε, and the sunlight is AM1.5G. The sphere is far smaller than the wavelength, and a value for a range is a mean over photon energy. The dip is the lowest clear local minimum from 390 to 750 nm, and its place is only rough.", "The lowest plasmon is taken as the first energy at which ε₁ rises through zero with an ε₂ under 2, or under 5 if that zero is sharp. The strongest peak of energy loss can lie far higher. Over 8 eV ε₁ often grazes zero, so the plasmon can be many eV wide, and another zero could have counted. Its energy hasn't been tested against measurement."], "structure": {"cell": {"a": 4.788, "c": 5.804}, "sites": [["Hf", "2a", 0, 0, 0], ["Hf", "2c", "1/3", "2/3", 0.25], ["Ga", "2d", "1/3", "2/3", 0.75]], "relaxed_in": "r²SCAN", "starting_structure": "a calculated one from the Alexandria database"}, "values": {"unscreened_plasma_energy_of_free_electrons_eV": 4.18, "least_unscreened_plasma_energy_over_polarisations_eV": 3.46, "polarisation_of_plasmon_and_onset": "along c", "lowest_plasmon_eV": 17.06, "interband_onset_eV": null, "reflectance_percent": {"450 nm": 50, "550 nm": 47, "633 nm": 50, "650 nm": 51}, "permittivity_at_633_nm": {"ε1": 3.9, "ε2": 19}, "dip_in_reflectance": {"wavelength_nm": 570, "reflectance_percent": 46}, "interband_ε2": {"0.5 eV": 27, "0.75 eV": 16, "1 eV": 19, "1.25 eV": 28, "1.5 eV": 22, "2 eV": 18, "3 eV": 17, "5 eV": 9.7}, "colour_CIELAB": {"L*": 75, "a*": 1, "b*": -2, "C*": 2}, "sunlight_absorbed_by_an_opaque_piece_percent": 47, "daylight_through_a_10_nm_film_percent": 24, "width_of_hyperbolic_range_eV": 0.0, "absorption_of_a_small_sphere_in_water_um2_per_um3": {"400 to 700 nm": 12, "700 to 1350 nm": 5.4}, "mean_interband_ε2_from_800_to_2500_nm": 22}, "ground_state": {"method": "r²SCAN", "program": "dft", "energy_above_hull_meV_per_atom": 99, "magnetic_order": "none"}, "notes_on_the_results": {"notes": ["The free electrons' plasma energy is 4.18 eV (3.5 across c and 5.3 along c). The plasmon is given for light polarised along c, where the crystal conducts best. That polarisation's ε₁ first rises through zero at 1.05 eV, but with an ε₂ of 14 that is too damped to count as a plasmon. The lowest zero that is sharp, or has little loss, is the plasmon at 17.06 eV.", "Up to 8 eV, the mean ε₂ of the transitions between bands has a local peak of 29 at 1.3 eV. For light polarised along c, the ε₂ of the transitions between bands is already over 1 at 0.3 eV, the lowest energy that is looked at, so no onset is given. A clear window, in which it stays under 1 just above the plasmon, is looked for only where the plasmon lies under 5 eV.", "At 633 nm, depending on the polarisation, it reflects 52% across c and 46% along c, a contrast of 6 points.", "The absorption of a small sphere of it in water has no strong, clear peak between 0.5 and 5 eV, but rises to 54 μm² per μm³ by 5 eV. The sphere's plasmon needs ε₁ near −3.5 and a small ε₂.", "From 3.58 eV to 4.40 eV, ε₁ is negative for one polarisation and positive for another, and that is the widest of several such stretches. But to count as hyperbolic it has to be larger in size than ε₂ in both, and no such range is 0.05 eV wide. Within that stretch it comes nearest at 4.04 eV, where ε is −2.4 + 12i across c and 2.3 + 12i along c.", "The remaining notes are on the crystal's structure and ground state.", "The crystal lies 99 meV per atom above another structure of this formula, a measured one (COD 1524524) in space group I4/mcm."]}, "run_times": {"this_property": ["r²SCAN single point with independent-particle optics (6 atoms, 648 k-points, 120 bands, k·p interpolation between the k-points): 92 s on 4 vCPUs (Intel Xeon)."]}}